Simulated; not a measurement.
{"formula": "Tl2TeBr6", "space_group": "P4/mnc", "property": "relaxed structure and ground state", "method": {"name": "AM05", "program": "VASP 6.6.1", "in_general": "The crystal is relaxed with density functional theory in VASP, a plane-wave PAW code, using AM05, a GGA functional, with spin. DFT starts from a learned potential's guess (PET-MAD or PET-OMat) where that lies near the starting structure, and from the starting structure too where the guess goes far. A few collinear magnetic orders are tried wherever a moment survives, and the relaxation keeps the starting symmetry unless such an order lowers it. All this is at 0 K, for perfectly ordered crystals, without zero-point energy, spin–orbit coupling, a Hubbard U or long-range dispersion forces. VASP gives the energies, forces and stresses, and our own optimiser moves the atoms and the cell, with the stress corrected for the finite cutoff.", "caveats": ["Spin–orbit coupling, which is left out, may narrow this gap. In our tests on 202 insulators with thallium, pooled over methods from PBE and r²SCAN to hybrids and G₀W₀, it took 0.15 eV off the gap in the median, and up to 1.0."]}, "values": {"volume_Å3_per_atom": 34.51, "density_g_per_cm3": 5.43, "formation_energy_eV_per_atom": -0.58, "band_gap_eV": 2.19, "least_direct_gap_eV": 2.37, "magnetic_order": "none"}, "structure": {"cell": {"a": 7.464, "c": 11.151}, "sites": [["Tl", "4d", 0, 0.5, 0.25], ["Te", "2a", 0, 0, 0], ["Br", "4e", 0, 0, 0.2432], ["Br", "8h", 0.1914, 0.308, 0]], "relaxed_in": "AM05", "starting_structure": "a measured one from the Crystallography Open Database", "before_relaxation": {"space_group": "P4/mnc", "cell": {"a": 7.468, "c": 10.682}, "sites": [["Tl", "4d", 0, 0.5, 0.25], ["Te", "2a", 0, 0, 0], ["Br", "4e", 0, 0, 0.255], ["Br", "8h", 0.2292, 0.2883, 0]]}}, "measured": ["Measured at an unlisted temperature: a = 7.468 Å and c = 10.682 Å (Journal of Alloys and Compounds 367, 115, 2004; COD 1533512). The relaxed volume is 4.3% larger. In the measured cell, the relaxed fractional coordinates put the farthest atom 0.32 Å from its measured place."], "notes_on_the_results": {"notes": ["Relaxed Tl₂TeBr₆: space group P4/mnc, 18 atoms in the primitive cell, 34.51 Å³ per atom, 5.43 g/cm³", "Neighbours: Tl has 8 Br (4 at 3.44 and 4 at 3.73 Å) [distorted TlBr₈ cube; 4 more Br at 4.28 Å]. Te has 6 Br at 2.71 Å [TeBr₆ octahedron]. Br1 has 1 Te at 2.71 Å and 4 Tl at 3.73 Å. Br2 has 1 Te at 2.71 Å and 2 Tl at 3.44 Å.", "DFT ends in this structure both from the starting structure and from a learned potential's guess.", "Formation energy: −0.580 eV per atom, from hcp Tl (space group P6_3/mmc), trigonal Te (space group P3_121) and solid Br₂ (space group Cmce).", "Magnetism: no moments survive from a start with parallel spins.", "Band gap (AM05): 2.19 eV, indirect, from a point near k = (0.08, 0, 0) to R. The least direct gap is 2.37 eV, at a point near k = (0.33, 0, 0.33). Spin–orbit coupling, which is left out, may narrow this gap. In our tests on 202 insulators with thallium, pooled over methods from PBE and r²SCAN to hybrids and G₀W₀, it took 0.15 eV off the gap in the median, and up to 1.0. Here k is in the reciprocal axes of the conventional cell."]}, "run_times": {"this_calculation": ["VASP, AM05 single point, 2 runs (18 atoms, 8 k-points, spin-polarised, light settings): 51 to 55 s each on 32 vCPUs (AMD EPYC).", "The learned potential PET-OMat, finite-difference Hessian to precondition DFT's relaxation, 3 runs (18 atoms): 7 to 11 s each on 4 vCPUs (AMD EPYC), summing to 29 s.", "VASP, AM05 relaxation, 3 runs (18 atoms): from 2.2 min (8 k-points, 4 steps) to 3.2 min (8 k-points, 6 steps) on 32 vCPUs (AMD EPYC), summing to 7.8 min.", "VASP, AM05 single point with band energies (18 atoms, 18 k-points, bands at 68 k-points): 3.1 min on 32 vCPUs (AMD EPYC).", "Together these used 6.8 vCPU-hours."]}}